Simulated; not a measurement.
{"formula": "Na2MgGeO4", "space_group": "Pc", "property": "Bader charges", "method": {"name": "r²SCAN, with Bader's analysis of the density", "program": "our DFT code", "known_error": "In our tests on over 100 crystals, our DFT code's and VASP's mean charges of an element differed by 0.01 e in the median, and by about 0.3 e at most, in perchlorates, where our DFT code's match a calculation with all the electrons."}, "notes": ["A Bader charge is not an oxidation state: in a salt it's usually smaller, and in an alloy it also counts how the atoms share the space.", "Our own script averages the atoms' charges, and gives any maximum of the density on a bond between two like atoms of a non-metal or metalloid to those atoms.", "The remaining notes are on the crystal's structure and ground state.", "The gap in r²SCAN is typically 20 to 30% too narrow, by our tests."], "values": {"mean_charges_e": {"Na": 0.87, "Mg": 1.74, "Ge": 2.42, "O": -1.48}, "mean_basin_volumes_Å3": {"Na": 8.9, "Mg": 5.1, "Ge": 8.1, "O": 18.9}}, "structure": {"cell": {"a": 5.33, "b": 5.625, "c": 8.89, "beta": 126.78}, "sites": [["Na", "2a", 0, 0.1731, 0], ["Na", "2a", 0.2534, 0.3204, 0.7554], ["Mg", "2a", 0.7367, 0.3165, 0.2499], ["Ge", "2a", 0.4853, 0.1833, 0.5027], ["O", "2a", 0.1305, 0.2072, 0.4749], ["O", "2a", 0.4243, 0.2938, 0.2982], ["O", "2a", 0.5942, 0.1187, 0.031], ["O", "2a", 0.7715, 0.3477, 0.704]], "relaxed_in": "r²SCAN", "starting_structure": "a calculated one from the Materials Cloud three-dimensional crystals database, as copied in the data set Massive Atomic Diversity"}, "ground_state": {"method": "r²SCAN", "program": "our DFT code", "energy_above_hull_meV_per_atom": 0, "magnetic_order": "none"}, "run_times": {"this_property": ["Our DFT code, r²SCAN single point with Bader charges (16 atoms, 200 k-points): 11 s on 16 vCPUs (AMD EPYC)."]}}